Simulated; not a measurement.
{"formula": "K2AuAt", "space_group": "P2_1/m", "property": "relaxed structure and formation energy", "method": {"name": "r²SCAN+rVV10", "program": "our DFT code", "known_error": "On compounds with a large volume per atom in our tests, it missed measured formation enthalpies by 0.06 eV per atom and volumes by 1.7% on average."}, "notes": ["A learned potential took the relaxation's first steps, and DFT finished it. No distortion of lower symmetry was looked for, except any that an order of spins or orbitals brings, so the crystal may be unstable against one.", "The values with spin–orbit coupling rest on a further run, with no atom moved. All the others leave it out. In our tests on six compounds, our DFT code and VASP differed by 0.01 eV per atom on average in the coupling's effect on the formation energy.", "The hull is built from a list of measured and predicted phases of these elements, in the same method. Most of those were relaxed by a learned potential and then loosely by DFT, which in a few left the potential's cell as it was.", "A label such as K1 counts that element's sites, in the structure's order.", "The formation energy is relative to bcc K, fcc Au and solid At₂ (a calculated form, as the solid has never been made).", "Our list of phases has no other structure of this formula, so none was compared.", "Nearly all the compounds of At from which the hull is built are copies of like elements' compounds, so a missing competing phase is likelier than usual.", "Spin–orbit coupling, left out unless a result names it, is strong in At. In our r²SCAN tests it raised four astatides' formation energies by 0.2 eV per At atom, lowered KAtF₄'s by as much, and narrowed the astatides' gaps by up to 0.9 eV.", "Astatine has no stable isotope, so this crystal is radioactive.", "The gap in r²SCAN+rVV10 is typically 20 to 30% too narrow, by our tests."], "values": {"formation_energy_eV_per_atom": -0.836, "energy_above_hull_meV_per_atom": 45, "band_gap_eV": 1.45, "gap_is_direct": false, "least_direct_gap_eV": 1.49, "density_g_per_cm3": 5.32, "volume_Å3_per_atom": 37.86, "magnetic_order": "none", "formation_energy_with_spin_orbit_eV_per_atom": -0.758, "band_gap_with_spin_orbit_eV": 1.37, "least_direct_gap_with_spin_orbit_eV": 1.45, "dimensions_of_bonding": 3, "is_polar": false, "nearest_neighbours_Å": {"Au–Au": 2.94, "K–Au": 3.37, "K–At": 3.47}, "neighbours": {"K1": "4 Au (1 at 3.37, 2 at 3.39 and 1 at 3.68 Å), 2 At at 3.47 Å and 2 K at 3.88 Å", "K2": "3 Au (1 at 3.38 and 2 at 3.47 Å) and 4 At (1 at 3.50, 1 at 3.54 and 2 at 3.61 Å)", "Au": "2 Au at 2.94 Å (114° apart) and 7 K at 3.37 to 3.68 Å", "At": "6 K at 3.47 to 3.61 Å [AtK₆ octahedron, angles 76 to 101°]"}, "lowest_mixture_of_other_formulas": [{"formula": "KAt", "space_group": "Fm-3m", "share_of_atoms": 0.5, "formation_energy_eV_per_atom": -1.491, "structure_is_by_analogy": true}, {"formula": "K3Au2", "space_group": "C2/c", "share_of_atoms": 0.25, "formation_energy_eV_per_atom": -0.233, "structure_is_from": "our own calculations"}, {"formula": "K2Au3", "space_group": "Immm", "share_of_atoms": 0.25, "formation_energy_eV_per_atom": -0.31, "structure_is_from": "the Materials Project"}], "energy_above_that_mixture_meV_per_atom": 45}, "structure": {"cell": {"a": 6.816, "b": 4.925, "c": 9.257, "beta": 102.94}, "sites": [["K", "2e", 0.1722, 0.25, 0.1331], ["K", "2e", 0.3048, 0.25, 0.6949], ["Au", "2e", 0.6187, 0.25, 0.0347], ["At", "2e", 0.7777, 0.25, 0.5971]], "relaxed_in": "r²SCAN+rVV10", "before_relaxation": {"source": "a guess, made by putting other elements into another crystal's structure, with its cell estimated from like compounds, by learned potentials and a fit to DFT's volumes", "space_group": "P2_1/m", "cell": {"a": 6.891, "b": 5.005, "c": 9.52, "beta": 102.86}, "sites": [["K", "2e", 0.1846, 0.25, 0.1396], ["K", "2e", 0.304, 0.25, 0.7035], ["Au", "2e", 0.6053, 0.25, 0.0257], ["At", "2e", 0.7745, 0.25, 0.5885]]}}, "notes_on_the_results": {"notes": ["The relaxed crystal is itself among the listed phases, one built by analogy with a form of K₂AuI.", "No moments survive from a start with parallel spins.", "The band gap is indirect, from a point near k = (0.12, 0.02, −0.35) to a point near k = (0.5, 0.35, −0.37). The least direct gap lies at a point near k = (0.16, 0.01, −0.43). Here k is in the reciprocal axes of the conventional cell."]}, "run_times": {"relaxation_and_ground_state": ["The learned potential PET-MAD, first guess at the structure, which DFT may not use (8 atoms): 14 s on 4 vCPUs (AMD EPYC).", "Our DFT code, r²SCAN+rVV10 single point, 2 runs (8 atoms): 29 s (24 k-points) and 67 s (36 k-points, spin-polarised) on 4 vCPUs (Intel Xeon).", "Our DFT code, r²SCAN+rVV10 relaxation, 2 runs (8 atoms): 30 s (120 k-points, 2 steps) and 2.7 min (36 k-points, 22 steps) on 16 vCPUs (Intel Xeon).", "Our DFT code, r²SCAN+rVV10 single point with band energies, 3 runs (8 atoms, 36 k-points): from 15 s (bands at 80 k-points) to 23 s (bands at 68 k-points) on 16 vCPUs (Intel Xeon), summing to 59 s.", "Our DFT code, r²SCAN+rVV10+SOC single point with band energies (8 atoms, 24 k-points, bands at 15 k-points): 53 s on 16 vCPUs (Intel Xeon).", "Together these used 88 vCPU-minutes."]}}